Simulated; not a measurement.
{"formula": "In2AlSb3", "space_group": "I-4m2", "property": "point defect", "of": {"defect": "interstitial H"}, "method": {"name": "HSE06 supercell at one k-point, with the atoms held where r²SCAN+rVV10 left them after a search in PBEsol, and corrected for its size", "program": "VASP 6.6.1, with our DFT code for the band gap and the permittivities, our DFT code for the step to the valence-band top, and pydefect 0.10.1 for the correction", "known_error": "Hydrogen's levels were 0.09 eV from measured ones on average in eight semiconductors. Any check of this hybrid's levels against measurement, here or in the notes, used r²SCAN's step from the supercell's highest filled level to the valence-band top. None was repeated with the hybrid's own step, which is used here. That step is calculated in our DFT code, and is taken to be the same in VASP."}, "notes": ["Charges from +1 to −1 were calculated, in a supercell of 54 atoms whose images lie 13.6 Å apart. There, at one mean-value k-point, away from Γ, VASP relaxed twelve defect structures with PBEsol, and then, with r²SCAN+rVV10, the best at each charge that the defect held. A relaxation stops, often at its first step in the second functional, once it is predicted to gain under 4 meV more in the first or 8 meV in the second, and that gain is counted. One that runs out of steps may have up to 50 meV left. The size correction (after Kumagai and Oba) uses a static permittivity of 14.4 to 14.7 by axis.", "Only its likeliest places were calculated, so a lower one may have been missed. Only the nearest neighbours are listed, so longer bonds may be left out.", "The remaining notes are on the crystal's structure and ground state.", "Without spin–orbit coupling, a narrow gap in r²SCAN+rVV10 of a compound of Sb, Te, Hg or Tl can be too wide as well as too narrow.", "With spin–orbit coupling a gap in r²SCAN+rVV10 is usually too narrow, so it needn't be nearer the real one than the gap without."], "values": {"host_band_gap_eV": 0.94, "stable_charges": [1, -1], "transition_levels": [{"charges": "+1/-1", "above_valence_band_eV": 0.51, "below_conduction_band_eV": 0.43}]}, "structure": {"cell": {"a": 4.519, "c": 19.214}, "sites": [["In", "4e", 0, 0, 0.3365], ["Al", "2a", 0, 0, 0], ["Sb", "2c", 0, 0.5, 0.25], ["Sb", "4f", 0, 0.5, 0.5762]], "relaxed_in": "r²SCAN+rVV10", "starting_structure": "a calculated one, made by putting other elements into a structure from the Materials Project or the Crystallography Open Database and relaxing it with the learned potential PET-OMat"}, "ground_state": {"method": "r²SCAN+rVV10", "program": "our DFT code", "energy_above_hull_meV_per_atom": 8, "magnetic_order": "none"}, "notes_on_the_results": {"notes": ["VASP then ran HSE06 on three of the defect's structures and on the perfect cell, with the atoms held. Those are the states that were stable in r²SCAN or might become so, and the hybrid hasn't tested any other charge. The valence-band top is the perfect cell's highest level, moved by HSE06's own step from its k-point to the true top, and the gap of 0.9 eV is HSE06's by our DFT code. These values leave out spin–orbit coupling, which narrows the ground state's gap by 0.21 eV. The step from the perfect cell's highest filled level to the valence-band top is 0.21 eV, by two HSE06 runs in our DFT code on r²SCAN+rVV10's structures: the perfect supercell at its one k-point, and the crystal's own cell on a k-mesh. Having only one k-point shifts that level, usually downwards through the exact exchange, and counting the step from it cancels that error.", "As the Fermi level rises through the gap, the defect's charge goes from +1 to −1. (+1/−1) lies 0.51 eV above the valence-band top and 0.43 eV below the conduction-band bottom. It takes more than one electron at once (negative U), and there the charge 0 lies 0.42 eV higher by a hydrogen-like estimate.", "Counting from the valence-band top, the study from r²SCAN+rVV10's energies, in the same gap, has (+1/−1) at 0.37 eV.", "At a charge of +1, it has 1 Sb at 1.76 Å and 1 In at 2.01 Å. At a charge of −1, it has 1 Al at 1.60 Å, and one Al atom has moved 1.0 Å towards it."]}, "run_times": {"this_property": ["Our DFT code, r²SCAN single point, 2 runs (6 atoms): 7 s (75 k-points) and 12 s (243 k-points) on 4 vCPUs (AMD EPYC).", "Our DFT code, r²SCAN single point with band energies, 3 runs (6 atoms, 147 k-points): from 7 s (bands at 4 k-points) to 18 s (bands at 65 k-points) on 4 vCPUs (AMD EPYC), summing to 33 s.", "Our DFT code, HSE06 single point (6 atoms, 72 k-points): 26 s on 16 vCPUs (AMD EPYC).", "Our DFT code, r²SCAN DFPT Γ-point phonons, permittivity and Born charges with their ground state (6 atoms, 243 k-points, further k-points of its own for the field's response): 49 s on 16 vCPUs (AMD EPYC).", "pydefect, finite-size charge corrections, 14 runs: 2 to 3 s each on 4 vCPUs, summing to 36 s.", "Our DFT code, HSE06 single point of the perfect supercell for the step to the valence-band top (54 atoms, 1 k-point): 38 s on 16 vCPUs (Intel Xeon).", "Our DFT code, HSE06 single point with band edges for the step to the valence-band top (6 atoms, 108 k-points): 25 s on 16 vCPUs (Intel Xeon).", "Its runs, timed or not, include those on the perfect crystal, and the semilocal search for the defect's structures."]}}